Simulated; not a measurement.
{"formula": "ScInO3", "space_group": "P6_3/mmc", "property": "large polarons", "method": {"name": "r²SCAN, by Fröhlich's model and Feynman's solution of it, from the band masses, the Born charges and the vibrations at Γ", "program": "dft", "known_error": "In our tests on six simple semiconductors and halides, the electrons' coupling lay within 20% of the value that follows from measurements in five (listed by Devreese, arXiv:cond-mat/0004497) and was half of it in CuCl (whose measured phonon we took from memory), and holes, edges of d or f bands and compounds of Pb, Bi or Po weren't tested."}, "notes": ["Spin–orbit coupling is left out. Where an edge is made of the levels of In, other than s levels, it can change that carrier's mass severalfold, and the other values change with the mass.", "Masses are in electron masses, at the polar phonons' energy from each band edge, and α is the Fröhlich coupling. The model leaves out short-range forces, which can trap a carrier whatever its α.", "Here k is in the reciprocal vectors of the cell that is given.", "The remaining notes are on the crystal's structure and ground state.", "The gap in r²SCAN is typically 20 to 30% too narrow, by our tests."], "caution": "The crystal's structure or ground state is in some doubt; see the notes after the results.", "values": {"electron_frohlich_coupling": 1.33, "electron_polaron_binding_meV": 95, "electron_polaron_mass_m_e": 0.42, "hole_frohlich_coupling": null, "hole_polaron_binding_meV": null, "hole_polaron_mass_m_e": null, "mean_longitudinal_polar_phonon_meV": 71}, "structure": {"cell": {"a": 3.434, "c": 12.532}, "sites": [["Sc", "2c", "1/3", "2/3", 0.25], ["In", "2a", 0, 0, 0], ["O", "2b", 0, 0, 0.25], ["O", "4f", "1/3", "2/3", 0.0814]], "relaxed_in": "r²SCAN", "starting_structure": "a calculated one from the Alexandria database"}, "ground_state": {"method": "r²SCAN", "program": "dft", "energy_above_hull_meV_per_atom": 89, "magnetic_order": "none"}, "notes_on_the_results": {"notes": ["ε∞ is 4.25 and ε₀ is 15.3, and 1/ε∞ − 1/ε₀, as a mean over directions, is 0.167. The longitudinal polar modes that screen most lie between 52 and 91 meV.", "Electrons, at Γ: the conductivity mass is 0.33, and α uses ⟨√m⟩² = 0.32. Summed over the polar modes, α is 1.33, and with a mean phonon of 71 meV the length √(ħ/2mω) is 13.0 Å. The polaron is bound by 95.2 meV, and its mass is 0.42.", "Holes, at Γ: the conductivity mass is 1.6, and α uses ⟨√m⟩² = 2.3. Summed over the polar modes, α is 3.31, and with a mean phonon of 72 meV the length √(ħ/2mω) is 4.8 Å. The polaron is bound by 249 meV, and its mass is 7.5. With the band's anisotropy, the coupling adds to the polaron's mass, to first order, as α = 6.57 would in a round band. By direction and band, the masses run from about 0.28 to 13 or more, so one mass stands for them only roughly. The polaron's mass is unsure, since at so strong a coupling it rises steeply with any error in α, and the carrier may trap itself. Many carriers would lie further from the edge than the band was followed, so the conductivity mass and the polaron's mass are rough. None of these numbers for the holes counts as a value, since in r²SCAN another valley at a point near k = (0.25, 0, 0), or a flat stretch of the band, lies within 0.05 eV of their edge, and the model leaves that out.", "Each band within 0.12 eV of an edge is calculated out to 0.4 Å⁻¹ from it, and interpolated smoothly between the calculated directions. The conductivity mass is from the carriers' mean squared speed in those bands, by Boltzmann's weights. Their kT is set to two fifths of the phonons' energy, so that a parabolic band's current would be carried at that energy.", "For the coupling and the range of masses, a band is taken as a parabola in each direction, which understates α and the polaron's mass where it flattens further out. Where it doesn't reach the phonons' energy, the parabola is fitted where it comes nearest to that, and is rough. In the coupling, a split-off band counts by its Boltzmann factor at 300 K, or is left out if it's over 0.04 eV away and flat in some direction. A polaron's mass is the conductivity mass times the factor that Feynman's whole solution gives for the ellipsoid that best fits its band.", "The remaining notes are on the crystal's structure and ground state.", "Another structure of this formula, one from OQMD in space group R-3, lies 52 meV per atom below the crystal."]}, "run_times": {"this_property": ["r²SCAN DFPT Γ-point phonons, permittivity and Born charges with their ground state (10 atoms, 192 k-points, further k-points of its own for the field's response): 41 s on 16 vCPUs (Intel Xeon).", "r²SCAN single point with band energies, 3 runs (10 atoms, 98 k-points): from 7 s (bands at 10 k-points) to 10 s (bands at 42 k-points) on 4 vCPUs (Intel Xeon), summing to 24 s.", "Together these used 13 vCPU-minutes."]}}